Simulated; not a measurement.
{"formula": "LaPd7Cu5", "space_group": "Imm2", "property": "electric field gradients and quadrupole couplings", "method": {"name": "r²SCAN", "program": "our DFT code", "known_error": "In our tests on 74 crystals, 83 quadrupole couplings of various elements lay typically 10% from the measured ones, and within 25% four times in five, though small ones can be far off."}, "notes": ["The gradients are for atoms at rest. Vzz is the tensor's principal value of largest size. A coupling is the size of eQVzz/h, for the isotope's tabulated quadrupole moment Q (Stone, IAEA, INDC(NDS)-0833, 2021). A site's number counts its element's sites in the structure's order."], "caution": "Some of these results are doubtful; see the notes after them.", "structure": {"cell": {"a": 4.999, "b": 8.738, "c": 8.884}, "sites": [["La", "2a", 0, 0, 0], ["Pd", "2a", 0, 0, 0.3464], ["Pd", "2a", 0, 0, 0.6502], ["Pd", "2b", 0, 0.5, 0.7241], ["Pd", "4d", 0, 0.2903, 0.4931], ["Pd", "4d", 0, 0.3457, 0.9989], ["Cu", "2b", 0, 0.5, 0.2613], ["Cu", "8e", 0.2493, 0.2538, 0.2463]], "relaxed_in": "r²SCAN", "starting_structure": "a calculated one from the Alexandria database"}, "values": {"sites": {"La": {"Vzz_1e21_V_per_m2": null}, "Pd1": {"Vzz_1e21_V_per_m2": 3.28, "asymmetry": 0.09, "isotope": "105Pd", "quadrupole_coupling_size_MHz": 52.4, "highest_NQR_line_MHz": 15.7}, "Pd2": {"Vzz_1e21_V_per_m2": 2.81, "asymmetry": 0.77, "isotope": "105Pd", "quadrupole_coupling_size_MHz": 44.9, "highest_NQR_line_MHz": 12.3}, "Pd3": {"Vzz_1e21_V_per_m2": -1.77, "asymmetry": 0.53, "isotope": "105Pd", "quadrupole_coupling_size_MHz": 28.3, "highest_NQR_line_MHz": 8.08}, "Pd4": {"Vzz_1e21_V_per_m2": -3.85, "asymmetry": 0.09, "isotope": "105Pd", "quadrupole_coupling_size_MHz": 61.5, "highest_NQR_line_MHz": 18.4}, "Pd5": {"Vzz_1e21_V_per_m2": 3.69, "asymmetry": 0.03, "isotope": "105Pd", "quadrupole_coupling_size_MHz": 58.8, "highest_NQR_line_MHz": 17.6}, "Cu1": {"Vzz_1e21_V_per_m2": -1.3, "asymmetry": 0.06, "Vzz_axis": "along b", "isotope": "63Cu", "quadrupole_coupling_size_MHz": 6.9, "highest_NQR_line_MHz": 3.45}, "Cu2": {"Vzz_1e21_V_per_m2": 2.14, "asymmetry": 0.4, "Vzz_axis": "at 55° to its shortest bond (to Cu)", "isotope": "63Cu", "quadrupole_coupling_size_MHz": 11.4, "highest_NQR_line_MHz": 5.84}}}, "ground_state": {"method": "r²SCAN", "program": "our DFT code", "energy_above_hull_meV_per_atom": 1, "magnetic_order": "none"}, "notes_on_the_results": {"notes": ["In 10²¹ V/m², Vzz comes out as −0.22 (asymmetry 0.00) at La. That isn't given as a value, since it changes much with the k-points.", "By Löwdin's projections, Cu1's d orbitals hold 9.78 electrons, and dxy + dx²−y² − (dxz + dyz)/2 − dz² is +0.01, with z along the axis of Vzz; Cu2's d orbitals hold 9.76 electrons, and dxy + dx²−y² − (dxz + dyz)/2 − dz² is −0.01, with z along the axis of Vzz. These counts move charge from anions to cations, so they compare only between sites with like neighbours, and to about 0.03 electron. A positive imbalance makes Vzz more positive, but uneven p orbitals, which aren't counted, often outweigh it.", "The gradient at Pd1, Pd2, Pd3, Pd4 and Pd5 is what is left of large parts that cancel. In our repeats of gradients over 0.3 × 10²¹ V/m² that passed our other checks, our DFT code's and VASP's sizes differed by over a quarter at 3 of 36 sites of Pd and 12 of 55 of Pt.", "At Pd1, Pd2, Pd3, Pd4 and Pd5, a coarser mesh of k-points may change the gradient by up to a quarter, or by 0.04 × 10²¹ V/m² where it is small."]}, "run_times": {"this_property": ["Our DFT code, r²SCAN single point with electric field gradients, 2 runs (13 atoms): 26 s (500 k-points) and 56 s (1,215 k-points) on 16 vCPUs (AMD EPYC).", "Our DFT code, r²SCAN single point (13 atoms, 500 k-points): 40 s on 16 vCPUs (AMD EPYC).", "Together these used 33 vCPU-minutes."]}}